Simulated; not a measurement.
{"formula": "CeMgTl", "space_group": "P-62m", "property": "magnetic ground state among collinear orders", "method": {"name": "r²SCAN", "program": "dft", "known_error": "On compounds of Ce, Yb and the actinides in our tests, it told rightly whether a magnet has a net moment or is an antiferromagnet in 29 of 41, and gave moments to 30 of 43 that have no magnetic order."}, "notes": ["The moments are spins alone, and a site's is that within a sphere whose radius is about 0.4 of its atom's shortest bond.", "The values with spin–orbit coupling rest on a further run, with no atom moved and the spins started along c. All the others leave it out. A small change in Ce's spin doesn't show that the coupling matters little.", "r²SCAN leaves the 4f electron of trivalent Ce at the Fermi level, which can make an insulator a metal. A partly filled 4f shell has several states in r²SCAN, and a calculation can end in one that is up to 0.1 eV per atom above the lowest.", "r²SCAN can give a metal moments that are too large, or that the real one lacks, and can choose the wrong order.", "The moment on Ce is the spin alone, without the orbital moment, which opposes the spin and is usually larger."], "caution": "Some of these results are doubtful; see the notes after them.", "structure": {"cell": {"a": 7.777, "c": 4.794}, "sites": [["Ce", "3f", 0.4262, 0, 0], ["Mg", "3g", 0.7584, 0, 0.5], ["Tl", "1a", 0, 0, 0], ["Tl", "2d", "1/3", "2/3", 0.5]], "relaxed_in": "r²SCAN", "starting_structure": "a measured one from the Crystallography Open Database"}, "values": {"magnetic_order": "antiferromagnetic", "kind_of_order_is_decided_in_this_method": true, "net_moment_μB_per_formula_unit": 0.0, "site_moments_μB": {"Ce": [1.09, -1.09]}, "with_spin_orbit": {"sizes_of_spin_moments_μB": {"Ce": 1.08}}, "without_it_on_the_same_k_points": {"sizes_of_spin_moments_μB": {"Ce": 1.09}}, "list_of_orders": [{"order": "the ground state's order (spins opposed in none of the Ce–Ce pairs at 4.02 Å and all at 4.77 Å)", "energy_meV_per_magnetic_atom": -4.5}, {"order": "spins opposed in 1/3 of the Ce–Ce pairs at 4.02 Å and half at 4.77 Å", "energy_meV_per_magnetic_atom": -3.8}, {"order": "parallel spins", "energy_meV_per_magnetic_atom": 0}, {"order": "spins opposed in 2/3 of the Ce–Ce pairs at 4.02 Å and none at 4.77 Å", "energy_meV_per_magnetic_atom": 8.7}]}, "ground_state": {"method": "r²SCAN", "program": "dft", "energy_above_hull_meV_per_atom": 0}, "notes_on_the_results": {"notes": ["By their coarse meshes of k-points, the list's energies can be several meV off.", "Spins are parallel out to 4.01 Å, and opposed in all of the Ce–Ce pairs at 4.79 Å and in none at 5.74 Å. The spins form alternating (001) layers, 4.8 Å apart.", "This is the lowest state found from ten collinear starts. The list's distances and energies, per Ce, are from rougher runs with fewer k-points, on the structure relaxed from parallel spins. With the two compared states relaxed and with the full k-points, this state lies 5.7 meV per Ce below parallel spins. The list leaves out further states, from +15.4 up.", "Spin–orbit coupling takes the ground state's density of states at the Fermi level from 0.06 to 0.09 per eV per atom."]}}